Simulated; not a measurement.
{"material": "amorphous Si₈₇N₁₃ at 2.555 g/cm³", "family": "covalent amorphous films", "design": {"base": "Si", "second": "N", "second_percent": 13, "third": null, "third_percent": 0, "fourth": null, "fourth_percent": 0, "packing": 105}, "nominal_atomic_percent": {"N": 13.0, "Si": 87.0}, "method": "One cell of this glass, which learned potentials quenched from the melt and DFT then relaxed. One cell's values scatter about the glass's. Springs hindered gas molecules from forming while it was hot, and where there is Si they also hinder any O from bonding to C or H. The density is an input. So fast a quench leaves far more dangling bonds than a real film has, and the composition may really crystallise or unmix. VASP then calculated the cells in r²SCAN+rVV10 at one k-point, without spin. A cell counts as relaxed if no force is over 0.15 eV/Å. A learned potential proposes how the ions follow a strain or a field, and directions in which it slides are pinned. That can leave one cell's modulus a fifth too high. The moduli are Voigt's averages, an upper bound. Neighbours are counted within 0.4 Å of the sum of their covalent radii but not across four-membered rings, and their means are over the atoms other than hydrogen. The mean bond length averages each kind of bond's median, and leaves out bonds to hydrogen. The formation energy is from the elements' crystals and molecules, whose runs had their own cutoff and k-meshes, with no correction. The electrons' responses are plain r²SCAN's. The spectrum is of independent electrons on a finer mesh, with the empty bands raised by HSE06's shift. The index is at 633 nm, from ε∞ in a finite field, with that spectrum's dispersion. A defect's absorption can pull a cell's index below √ε∞.", "check_against_measurements": {"summary": "Against measurements on deposited films, at their measured densities, this method's mean error, and its root-mean-square error in a change, were: Young's modulus 15% high and 31% (9 cases, and 4 with no value); index 31% high and 76% (10 cases, and 7 with no value); dielectric constant κ 4% low and 23% (13 cases, and 1 with no value). Over amorphous materials of all sorts, they were 1% high and 2% for 50 bond lengths, and 1% high and 13% for 53 coordination numbers. The index did no better than predicting no change. No formation energy or thermal conductivity was compared.", "properties": {"Young's modulus": {"bar": "missed, with an error in a change of 31%, against a bar of 22% and 143% for predicting no change", "least_change_taken_as_resolved": "37%"}, "dielectric constant κ": {"bar": "missed, with an error in a change of 23%, against a bar of 15% and 40% for predicting no change", "least_change_taken_as_resolved": "27%"}, "mean bond length": {"bar": "missed, with an error in a change of 2.7% among films, against a bar of 2% and 22% for predicting no change", "least_change_taken_as_resolved": "4%"}, "mean coordination number": {"bar": "missed, with an error in a change of 13% (15% among films), against a bar of 10% and 69% for predicting no change", "least_change_taken_as_resolved": "17%"}}, "failed": {"refractive index": "an error in a change of 76%, against a bar of 3.5% and 18% for predicting no change"}}, "atoms_in_the_cell": {"N": 12, "Si": 85}, "density_g_per_cm3": 2.555, "youngs_modulus_gpa": 133.897, "mean_coordination": 3.897, "mean_bond_length_angstrom": 2.246, "formation_energy_ev_per_atom": 0.068, "pressure_gpa": 1.217, "bulk_modulus_gpa": 91.243, "shear_modulus_gpa": 53.328, "failures": [], "structure_from_the_learned_potential": {"cubic_cell_side_angstrom": 11.842, "positions_angstrom": {"N": [[6.462, 4.094, 11.759], [1.855, 1.058, 2.698], [9.842, 11.396, 2.758], [9.906, 6.412, 9.402], [5.246, 7.735, 8.6], [9.166, 4.219, 10.935], [7.143, 5.892, 9.695], [7.231, 0.118, 8.671], [0.074, 5.072, 10.801], [5.436, 4.999, 7.74], [7.105, 3.101, 9.201], [5.495, 10.258, 7.484]], "Si": [[1.753, 2.075, 10.67], [5.566, 0.63, 11.127], [0.293, 5.822, 0.552], [1.558, 4.286, 1.787], [4.447, 10.384, 10.859], [8.862, 9.047, 8.753], [3.672, 5.625, 10.645], [9.699, 2.857, 0.122], [10.879, 3.684, 7.822], [11.113, 2.402, 4.039], [8.332, 6.757, 8.73], [6.08, 3.361, 7.779], [5.045, 9.422, 2.809], [1.586, 4.457, 10.055], [1.699, 5.116, 3.967], [1.112, 4.719, 7.733], [1.802, 10.767, 7.087], [2.78, 9.131, 3.584], [6.593, 0.575, 1.328], [3.912, 7.679, 7.396], [3.322, 10.804, 5.187], [3.563, 3.116, 1.35], [10.428, 4.871, 9.902], [1.442, 7.423, 4.846], [4.36, 5.571, 6.462], [7.416, 10.517, 9.703], [6.51, 7.473, 3.284], [10.925, 1.409, 8.379], [6.909, 4.101, 1.624], [4.421, 1.674, 7.756], [9.696, 1.161, 10.37], [5.042, 3.846, 2.98], [4.774, 3.762, 11.357], [7.585, 8.752, 1.156], [11.341, 3.172, 1.826], [5.493, 6.107, 9.124], [11.216, 11.31, 1.648], [5.196, 2.022, 4.417], [7.509, 4.343, 10.409], [9.633, 9.696, 6.708], [11.331, 5.82, 4.358], [3.348, 0.797, 1.833], [2.566, 4.186, 5.983], [10.433, 7.548, 5.938], [10.32, 10.994, 11.41], [3.994, 1.984, 10.074], [8.098, 5.758, 2.736], [8.159, 4.695, 4.902], [6.114, 0.024, 7.358], [5.502, 9.398, 9.01], [5.022, 5.871, 4.195], [5.255, 8.851, 0.559], [8.231, 6.562, 6.375], [1.241, 9.681, 1.827], [5.172, 11.838, 3.125], [0.212, 11.162, 5.4], [8.113, 0.637, 5.586], [11.629, 9.012, 4.399], [9.284, 1.044, 3.51], [7.394, 1.445, 9.787], [8.167, 2.189, 1.77], [3.207, 1.961, 5.704], [8.028, 10.117, 5.079], [3.692, 7.068, 0.681], [10.317, 4.045, 5.512], [3.209, 6.775, 3.071], [7.034, 2.77, 5.69], [9.725, 8.723, 0.131], [10.391, 6.146, 2.228], [6.804, 8.206, 5.418], [10.513, 7.961, 9.931], [1.314, 1.142, 4.343], [8.899, 9.914, 2.953], [1.155, 0.52, 8.88], [0.607, 6.937, 7.01], [10.62, 8.464, 2.32], [0.904, 8.598, 10.112], [0.708, 10.849, 10.559], [2.512, 10.995, 0.256], [7.884, 10.841, 0.137], [10.184, 0.111, 6.621], [0.763, 1.318, 1.32], [4.863, 9.351, 6.125], [1.512, 7.843, 0.37], [1.859, 8.582, 8.029]]}}, "structure_relaxed_by_dft": {"cubic_cell_side_angstrom": 11.842, "positions_angstrom": {"N": [[6.492, 4.069, 11.759], [1.845, 1.07, 2.707], [9.819, 11.337, 2.797], [9.905, 6.436, 9.39], [5.238, 7.74, 8.603], [9.196, 4.24, 10.926], [7.142, 5.897, 9.689], [7.245, 0.109, 8.669], [0.109, 5.094, 10.747], [5.428, 5.013, 7.755], [7.128, 3.112, 9.194], [5.466, 10.252, 7.48]], "Si": [[1.756, 2.095, 10.658], [5.551, 0.635, 11.125], [0.325, 5.799, 0.524], [1.605, 4.228, 1.707], [4.422, 10.384, 10.884], [8.794, 9.061, 8.851], [3.691, 5.627, 10.656], [9.731, 2.883, 0.125], [10.868, 3.722, 7.805], [11.103, 2.403, 4.037], [8.327, 6.763, 8.71], [6.084, 3.377, 7.779], [5.034, 9.4, 2.808], [1.628, 4.473, 9.998], [1.724, 5.006, 3.885], [1.131, 4.734, 7.67], [1.8, 10.766, 7.089], [2.768, 9.169, 3.53], [6.598, 0.588, 1.327], [3.901, 7.663, 7.392], [3.333, 10.781, 5.173], [3.597, 3.069, 1.325], [10.446, 4.895, 9.87], [1.333, 7.342, 4.724], [4.37, 5.561, 6.454], [7.338, 10.515, 9.741], [6.519, 7.472, 3.253], [10.91, 1.441, 8.356], [6.94, 4.065, 1.631], [4.439, 1.684, 7.759], [9.706, 1.196, 10.38], [5.056, 3.83, 2.977], [4.802, 3.753, 11.348], [7.57, 8.766, 1.177], [11.365, 3.171, 1.819], [5.49, 6.119, 9.139], [11.19, 11.257, 1.673], [5.21, 2.017, 4.429], [7.533, 4.352, 10.407], [9.616, 9.744, 6.862], [11.399, 5.783, 4.287], [3.351, 0.779, 1.86], [2.589, 4.156, 5.933], [10.451, 7.715, 6.011], [10.303, 11.012, 11.414], [3.999, 1.988, 10.059], [8.12, 5.738, 2.715], [8.165, 4.722, 4.899], [6.114, 0.015, 7.354], [5.433, 9.413, 9.018], [5.066, 5.854, 4.199], [5.258, 8.83, 0.564], [8.286, 6.596, 6.353], [1.253, 9.724, 1.788], [5.188, 11.819, 3.145], [0.188, 11.165, 5.421], [8.085, 0.658, 5.579], [11.602, 9.002, 4.408], [9.293, 1.019, 3.534], [7.391, 1.454, 9.776], [8.218, 2.165, 1.774], [3.217, 1.924, 5.707], [8.029, 10.101, 5.185], [3.651, 7.069, 0.698], [10.334, 4.079, 5.495], [3.231, 6.781, 3.124], [7.04, 2.808, 5.692], [9.728, 8.697, 0.207], [10.403, 6.083, 2.182], [6.798, 8.183, 5.402], [10.48, 7.979, 9.977], [1.299, 1.134, 4.351], [8.855, 9.855, 3.054], [1.149, 0.563, 8.862], [0.648, 6.966, 6.95], [10.513, 8.39, 2.4], [0.889, 8.594, 10.115], [0.68, 10.858, 10.513], [2.474, 11.055, 0.245], [7.867, 10.85, 0.141], [10.144, 0.136, 6.62], [0.737, 1.268, 1.315], [4.869, 9.318, 6.116], [1.48, 7.858, 0.384], [1.877, 8.593, 8.048]]}}, "run_times": ["melt and quenches on learned NEPs in LAMMPS, and an anneal on PET-MAD-S 1.6, 6 runs (97 to 104 atoms): 2,373 to 6,243 s each on 4 vCPUs (AMD EPYC, Intel Xeon).", "r²SCAN+rVV10 relaxation in VASP, 6 runs (97 to 104 atoms): 362 to 952 s each on 16 vCPUs (AMD EPYC, Intel Xeon).", "r²SCAN response to a field in VASP, with no result, 2 runs: 66 to 132 s each on 16 vCPUs (Intel Xeon).", "r²SCAN+rVV10 elastic constants in VASP, 6 runs (97 to 104 atoms): 795 to 2,028 s each on 16 vCPUs (AMD EPYC, Intel Xeon).", "HSE06 levels in VASP, 4 runs (97 to 104 atoms): 103 to 188 s each on 16 vCPUs (AMD EPYC, Intel Xeon).", "r²SCAN optical spectrum in VASP, 4 runs (97 to 104 atoms): 498 to 670 s each on 16 vCPUs (AMD EPYC, Intel Xeon).", "r²SCAN response to a field in VASP, 2 runs (97 atoms): 2,117 to 2,735 s each on 16 vCPUs (AMD EPYC).", "r²SCAN+rVV10 force constants in VASP, 2 runs (97 atoms): 480 to 900 s each on 16 vCPUs (AMD EPYC, Intel Xeon)."]}